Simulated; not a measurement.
{"formula": "Sr3Pt2In2", "space_group": "Pbcm", "property": "vacancy", "of": {"defect": "Sr vacancy", "site": ["Sr", "8e", 0.3466, 0.6025, 0.0938], "charge": 0}, "method": {"name": "r²SCAN supercell, relaxed in a fixed cell", "program": "dft", "known_error": "In 25 pure metals the vacancy's energy was 0.3 eV from the measured one on average and up to 1.1 eV off; no alloy or metallic compound was checked, and of magnetic compounds only two oxides, whose O vacancies were 0.3 and 0.9 eV too high."}, "notes": ["It is in a supercell of 56 atoms that repeats every 10.5 Å.", "In the compound the chemical potential of Sr is at most its element's, and wherever it is lower, the vacancy costs less by as much.", "An element's sites are numbered in the order in which the structure lists them.", "The values leave out spin–orbit coupling."], "structure": {"cell": {"a": 6.226, "b": 8.462, "c": 14.8}, "sites": [["Sr", "4d", 0.1254, 0.2509, 0.25], ["Sr", "8e", 0.3466, 0.6025, 0.0938], ["Pt", "8e", 0.1343, 0.5357, 0.5943], ["In", "4c", 0.1302, 0.25, 0], ["In", "4d", 0.3619, 0.9035, 0.25]], "relaxed_in": "r²SCAN", "starting_structure": "a calculated one from the Alexandria database"}, "values": {"formation_energy_with_its_atom_put_in_its_element_eV": 2.19, "the_same_with_no_atom_moved_eV": 2.6, "element_as": "fcc Sr (space group Fm-3m, ferromagnetic in r²SCAN, unlike the real metal; the moments lower that metal by about 8 meV per Sr atom)", "change_of_net_moment_muB": 0.0}, "ground_state": {"method": "r²SCAN", "program": "dft", "energy_above_hull_meV_per_atom": 4, "magnetic_order": "none"}, "notes_on_the_results": {"notes": ["Of the sites that DFT relaxed, the cheapest is Sr2.", "Relaxing moves the nearest atoms: 4 Pt by 0.11 Å outwards on average; 5 In by between 0.10 Å inwards and 0.07 Å outwards; 1 Sr by 0.33 Å inwards.", "A learned potential (PET-OMat) gave DFT its first guesses, and found no other low minimum by pushing the atoms around this vacancy. From the undistorted crystal, DFT reached the same energy. Also relaxed: Sr1, 0.09 eV higher (its largest move is In's 0.58 Å)."]}, "run_times": {"this_property": ["The learned potential PET-OMat, relaxations of a supercell with a vacancy (55 atoms, 2 defect positions): 43 s on 16 vCPUs (Intel Xeon).", "r²SCAN relaxation in a fixed cell, 5 runs (16 k-points): from 60 s (56 atoms, 5 steps) to 99 s (55 atoms, 5 steps) on 16 vCPUs, summing to 6.5 min.", "r²SCAN single point, 13 runs: from 38 s (55 atoms, 16 k-points) to 5.6 min (55 atoms, 108 k-points) on 16 vCPUs, summing to 38 min.", "r²SCAN single point (28 atoms, 32 k-points): 27 s on 4 vCPUs (AMD EPYC).", "Together these used 12 vCPU-hours.", "Its runs, timed or not, include those on the perfect crystal, but not any shared ones behind its element's energy."]}}